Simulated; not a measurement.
{"formula": "SrPuO5", "space_group": "C2/c", "property": "refractive index and optical absorption", "method": {"name": "r²SCAN by independent particles, moved to HSE06's gap, without excitons, local fields, phonons or spin–orbit coupling", "program": "dft", "known_error": "In our test on PbTe, whose gap spin–orbit coupling nearly closes, this method falsely made it a solar cell of 28% efficiency."}, "notes": ["Spin–orbit coupling, which is left out, may change the gap and this spectrum.", "The onsets share the error of HSE06's gap. In our three tests on gaps that end in an empty f level, HSE06 without spin–orbit coupling lay 0 to 1.1 eV above the measured optical gap.", "The remaining notes are on the crystal's structure and ground state.", "The ground state's two gaps alone don't show whether spin–orbit coupling has inverted the bands.", "With spin–orbit coupling a gap in r²SCAN is usually too narrow, unless the bands are inverted, so it needn't be nearer the real one than the gap without.", "r²SCAN can choose the wrong magnetic order, or give one to a crystal that really has none."], "caution": "Some of these results are doubtful; see the notes after them.", "structure": {"cell": {"a": 9.599, "b": 6.675, "c": 8.342, "beta": 115.71}, "sites": [["Sr", "4e", 0, 0.4539, 0.25], ["Pu", "4a", 0, 0, 0], ["O", "4e", 0, 0.0798, 0.25], ["O", "8f", 0.0015, 0.2816, 0.9691], ["O", "8f", 0.211, 0.0078, 0.6053]], "relaxed_in": "r²SCAN", "starting_structure": "a calculated one from the Alexandria database"}, "values": {"refractive_index_at_long_wavelengths": 2.12, "electronic_permittivity": 4.51, "refractive_index_at_589_nm": 2.31, "refractive_index_at_589_nm_by_polarisation": {"perpendicular to the bc plane": 2.18, "along b": 2.28, "along c": 2.46}, "birefringence_at_long_wavelengths": 0.068, "birefringence_at_589_nm": 0.274, "abbe_number": null, "onset_of_direct_absorption_at_1_per_μm_eV": 2.48, "onset_above_band_gap_eV": 0.15, "onset_of_direct_absorption_at_10_per_μm_eV": 2.52, "direct_absorption_at_589_nm_per_μm": 0, "efficiency_of_an_ideal_solar_cell_0.5_μm_thick_by_direct_absorption_percent": 12.2}, "ground_state": {"method": "r²SCAN", "program": "dft", "energy_above_hull_meV_per_atom": 200, "magnetic_order": "ferrimagnetic"}, "notes_on_the_results": {"notes": ["Spin–orbit coupling takes much of r²SCAN's gap, so this spectrum, which lacks it, may be far from the real one.", "Every transition is moved up by 1.72 eV, which makes the least direct gap 2.33 eV, as in HSE06. That is also its band gap, to within 0.02 eV.", "The transition across r²SCAN's least direct gap, at Γ, is forbidden or nearly so: its Kane energy 2|p|²/m is under 0.01 eV. No transition at that point up to 3.0 eV higher has a mean Kane energy of 1 eV.", "Some polarisation reaches 1 per μm at 2.46 eV, and at 2.58 eV all of them do, a spread of 0.11 eV. The first polarisation lies at 5° from c and the last perpendicular to the bc plane, 84° apart.", "Up to 9 eV, the mean ε₂, smoothed by 0.1 eV, has 5 peaks, of which the lowest in energy and the most prominent are 1.8 at 2.6 eV, 6.2 at 4.1 eV, 2.8 at 5.4 eV and 4.7 at 7.3 eV.", "The mean index rises by 0.5002 from 656 to 486 nm, for an Abbe number of 2.6, which doesn't count, since the crystal absorbs at or near those wavelengths.", "Sunlight (AM1.5G) offers 8.6 mA/cm² above the band gap of 2.32 eV, of which a film 500 nm thick on a mirror, with no reflection at its front, absorbs 6.6. With only the radiative loss of a perfect absorber with that gap, a film's efficiency would be 12.2%. That is as uncertain as the absorption near the edge.", "The shift exceeds the gap that it corrects, so the strength of the absorption near the edge is uncertain. Where that absorption is strong, the index is uncertain too, even at long wavelengths. In a magnet one shift for all transitions is crude, and those within an ion's own shell, which colour many such crystals, are missing. With Pu, spin–orbit coupling could lower the edge by anything from almost nothing to about 1.2 eV, and no value from this spectrum is corrected for that. If p, d or f levels of Pu form a band edge, spin–orbit coupling mixes them, which can brighten a weak or forbidden transition, though not one that parity forbids, and can shrink the spread between polarisations. r²SCAN misplaces the f levels of Pu, so the transitions from or to them are unreliable.", "HSE06 loses the moments that r²SCAN has, so its gap is that of a state without any.", "The remaining notes are on the crystal's structure and ground state.", "Where a spin is spread over several atoms, as here, the gap in r²SCAN was typically about half of HSE06's in our tests."]}, "run_times": {"this_property": ["HSE06 single point with band energies (14 atoms, 45 k-points, bands at 8 k-points, spin-polarised): 7.2 min on 16 vCPUs (Intel Xeon).", "r²SCAN single point with independent-particle optics, 2 runs (14 atoms, 180 k-points, spin-polarised): 73 s (1 k-point for the optics, 54 empty bands) and 12 min (83 empty bands, k·p interpolation between the k-points) on 16 vCPUs (Intel Xeon).", "Together these used 5.5 vCPU-hours."]}}